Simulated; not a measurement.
{"formula": "Ba2PtIrO6", "space_group": "C2/m", "property": "electric field gradients and quadrupole couplings", "method": {"name": "r²SCAN", "program": "our DFT code", "known_error": "In our tests on 74 crystals, none a known magnet or with a U, 83 quadrupole couplings lay typically 10% from the measured ones, but small ones can be far off, and in four salts with nearly degenerate d orbitals Fe's Mössbauer splittings were mostly 1.6 to 3 times too large."}, "notes": ["The gradients are for atoms at rest. Vzz is the tensor's principal value of largest size. A coupling is the size of eQVzz/h, for the isotope's tabulated quadrupole moment Q (Stone, IAEA, INDC(NDS)-0833, 2021). A site's number counts its element's sites in the structure's order. The gradients are calculated with harder PAW data than usual, which can change the gradients at elements other than Ir by about a tenth.", "Spin–orbit coupling is left out, which can move the gradients at and beside Pt and Ir. In our tests it moved some heavy elements' by next to nothing, and Bi's in Bi₂Se₃ by over half.", "The gradient at Ir is less sure than the known error says. In our repeats of gradients over 0.3 × 10²¹ V/m² that passed our other checks, our DFT code's and VASP's sizes differed by over a quarter at 17 of 48 sites of Ni and 12 of 44 of Ir, against 4% of all others.", "The gradients are those of the magnetic state, whose order, uneven filling of the orbitals or slight distortion can give a site a gradient or an asymmetry that the structure's symmetry forbids. Where it makes a site's atoms differ, the largest is given. An NQR line leaves out the hyperfine field of that order, which would split it.", "The remaining notes are on the crystal's structure and ground state.", "Without a U, r²SCAN can turn an insulating oxide or halide with moments into a metal.", "The magnetic orders were compared without spin–orbit coupling, which is strong on Ir, and can change which is lowest.", "r²SCAN can give a metal moments that are too large, or that the real one lacks, and can choose the wrong order."], "caution": "Some of these results are doubtful; see the notes after them.", "values": {"sites": {"Ba": {"Vzz_1e21_V_per_m2": -10.6, "asymmetry": 0.54, "isotope": "137Ba", "quadrupole_coupling_size_MHz": 60.6, "highest_NQR_line_MHz": 31.7}, "O1": {"Vzz_1e21_V_per_m2": 4.94, "asymmetry": 0.07, "isotope": "17O", "quadrupole_coupling_size_MHz": 3.06, "highest_NQR_line_MHz": 0.916}, "O2": {"Vzz_1e21_V_per_m2": 11.9, "asymmetry": 0.4, "isotope": "17O", "quadrupole_coupling_size_MHz": 7.38, "highest_NQR_line_MHz": 2.15}}}, "structure": {"cell": {"a": 11.149, "b": 5.463, "c": 5.124, "beta": 108.11}, "sites": [["Ba", "4i", 0.2276, 0, 0.7156], ["Pt", "2a", 0, 0, 0], ["Ir", "2d", 0, 0.5, 0.5], ["O", "4i", 0.3319, 0, 0.2537], ["O", "8j", 0.063, 0.2486, 0.2957]], "relaxed_in": "r²SCAN", "starting_structure": "a calculated one from the Alexandria database"}, "ground_state": {"method": "r²SCAN", "program": "our DFT code", "energy_above_hull_meV_per_atom": 53, "magnetic_order": "ferromagnetic"}, "notes_on_the_results": {"notes": ["In 10²¹ V/m², Vzz comes out as +19.8 (asymmetry 0.23) at Pt. That isn't given as a value, since it's what is left of large parts that cancel, on which our codes have disagreed.", "By Löwdin's projections, Ir's d orbitals hold 6.67 electrons, and dxy + dx²−y² − (dxz + dyz)/2 − dz² is +0.12, with z along the axis of Vzz. These counts move charge from anions to cations, so they compare only between sites with like neighbours, and to about 0.03 electron. A positive imbalance makes Vzz more positive, but uneven p orbitals, which aren't counted, often outweigh it.", "At Ba, O1 and O2, a coarser mesh of k-points may change the gradient by up to a quarter, or by 0.04 × 10²¹ V/m² where it is small.", "The remaining notes are on the crystal's structure and ground state.", "The crystal's relaxation began in space group I4/m with 10 atoms in the primitive cell, and didn't keep that symmetry.", "Spin–orbit coupling takes the ground state's density of states at the Fermi level from 0.09 to 0.18 per eV per atom."]}, "run_times": {"this_property": ["Our DFT code, r²SCAN single point with electric field gradients (20 atoms, 660 k-points, spin-polarised, 800 eV cutoff): 9.3 min on 32 vCPUs (Intel Xeon).", "Our DFT code, r²SCAN single point with electric field gradients (20 atoms, 320 k-points, spin-polarised, 800 eV cutoff): 2.9 min on 16 vCPUs (AMD EPYC).", "Our DFT code, r²SCAN single point (20 atoms, 320 k-points, spin-polarised): 2.7 min on 16 vCPUs (Intel Xeon).", "Together these used 6.5 vCPU-hours."]}}